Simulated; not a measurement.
{"subject": "A step of wet etching: the Si–H bond of Si–H on the dimer of a nine-atom cage cut from Si(100) and capped with H, attacked in water by HF, with 3 further water molecules", "context": "The cluster is a free molecule that stands for one site of silicon, with no lattice to hold it. The etchant is met in dilute HF. Clusters and etchants are crossed systematically, so this needn't be a workable etch, and one step's rate isn't a film's etch rate.", "cluster_smiles": "[SiH2]1[SiH]2[SiH2][SiH]3[SiH2][SiH]1[SiH2][Si:1]3([H:2])[SiH2]2", "etchant_smiles": "[FH:3]", "numbered_atoms": "1 is the centre, 2 leaves it, and 3 or an atom like it attacks. Protons on N, O, S and halogens are free to move, so the names are of the starting forms.", "total_charge": 0, "method": {"search": "A learned potential (OrbMol-v2), with a correction for the solvent that we fitted to DFT, searched at random for the complexes, intermediates and saddles, with protons passing directly or by way of the other molecules. It kept only paths on which the named etchant breaks the named bond, though a water may bind the centre too, and which leave the cluster's other bonds whole. So an attack by another of the molecules, on another bond or on a capping group may be faster. Most of that search ran on a quicker network that we taught to copy the potential, which then refined the lowest. All structures are closed shells, so no path by way of radicals, or of the solid's own electrons and holes, was searched.", "structures_and_vibrations": "B3LYP-D4 in PySCF, in a C-PCM continuum of water with SMD's radii (but at least 2 Å for metals), then converged the lowest candidates, followed each saddle downhill to both its ends by relaxations in short steps, and gave the vibrations, by differences of its forces. Its basis is def2-SVP on H to F, and def2-TZVP on heavier atoms without the main groups' f functions, with diffuse functions on N, chalcogens and halogens. Every structure, vibration and energy here is from DFT or beyond. ", "energies": "Final energies are single points by PySCF, in the def2-TZVPD basis with density fitting, in SMD's continuum of water at 25 °C, with SMD18's radii for Br and I and at least 2 Å for each metal. Elements past Kr have def2's scalar-relativistic core potentials, and there is no other relativity, no spin–orbit coupling and no counterpoise correction. The second continuum is C-PCM, with 1.2 times the van der Waals radii (1.32 Å for H, and at least 2.4 Å for metals) and no surface tensions. The values in a vacuum are on the same structures. There most ions with two or more negative charges don't bind their last electrons, which only the basis holds in. CCSD(T) is a composite estimate of its basis limit in a vacuum, with ωB97M-V's solvation energy added: Hartree–Fock in quadruple zeta, MP2's correlation extrapolated from triple and quadruple zeta (both by PySCF), and Psi4's DLPNO-CCSD(T) less its local MP2 in triple zeta, with its normal cut-offs, but for a tight one on pairs and looser ones on triples. The bases are jun-cc-pV(n+d)Z for H, B to F and Al to Cl, cc-pwCVnZ for the d block, and aug-cc-pwCVnZ less its highest diffuse shell for the heavier p block, with core potentials from Cu on. The d block's outer cores and the heavier p block's d shells are correlated, and other cores are frozen. On 14 small reactions of ours, the local approximation was 0.014 eV (0.6% of their mean size) from canonical CCSD(T) on average, and at most 0.04 eV (3%), and bound every complex a little too weakly.", "charges_and_bond_orders": "Charges, Wiberg's bond orders (both in intrinsic atomic orbitals) and frontier levels are ωB97M-V's in SMD. Atoms are numbered by their lines in that point's own structure, and angles are in degrees.", "free_energies": "A free energy adds to each method's energy the zero-point and thermal terms of a rigid rotor and harmonic oscillator, with Grimme's free-rotor entropy for soft modes, at 1 mol/L. Each state is the lowest arrangement that was found for it, with no symmetry number or entropy of conformers, so values are for one bond. Changes of conformer and of hydrogen bonds, the moves of protons away from an intermediate's centre or within the reactants' and products' complexes, and a metal's uptake of water are all taken to be fast.", "barriers_and_rates": "The barrier is the largest rise in free energy along the path, from the separate reactants, their complex, or any intermediate that is reached before that rise's top. B3LYP-D4, with estimated thermal terms, judges which minima off the path are so reached. But where such a minimum seemed deep enough to raise the barrier, and its way in lay within about 30 kJ/mol of that top, ωB97M-V at 25 °C settles it for all methods. Every method's barrier is along the path that is lowest by ωB97M-V, which needn't be its own lowest. Rates are Eyring's, with no tunnelling or recrossing. The continuum is that of pure water at 25 °C at every temperature, which is a rough stand-in for a hot or concentrated bath, and its own entropy is counted in the energy. Bringing molecules together costs a gas's entropy here, so a barrier from the separate reactants probably grows too fast with temperature, by roughly 15 kJ/mol in 100 K, and these rates give no reliable activation energy."}, "known_errors": "These calculations missed their check against measurements, in every method. On 31 measured rates of molecules in water, ωB97M-V's barriers are 13 kJ/mol (17%) off on average, which is over a hundredfold in rate. It orders 49 of 53 clearly different pairs of molecules' rates rightly, but its differences are about as far off as the measured ones are large. Against 19 etch rates of Si, Ge and their compounds, each taken as one site's barrier, it's 27 kJ/mol (30%) off, and orders only 16 of 21 clear pairs rightly, so it doesn't predict selectivities. Its 22 activation energies are 30 kJ/mol (51%) too low on average. No molecule tested an oxidation, fluoride's attack on Si, or any bond of Si or Ge but Si–O, and nothing tested HfO₂, ZrO₂, a low-k film or any III–V compound but AlN. For Si–Si and Si–H bonds, ωB97M-V's barriers are 4 kJ/mol (5%) off on average against five etch rates of silicon, in baths with no oxidant. In our own tests, three new searches in place of the one, with an earlier and less thorough way of following them up, moved 102 barriers by 4 kJ/mol (6%) on average, 13 of them by over 10, and by at most 26. Converging and vibrating the structures again in a triple-zeta basis on every atom moved 21 smaller cases' barriers by 1.2 kJ/mol (1.4%) on average, and by at most 4. The forces leave out the grid's response. Adding it, on a finer grid, moved 34 structures' free energies by 0.3 kJ/mol on average (0.4% of a typical barrier), and by at most 3.", "separate_reactants": {"about": "The zero of every level is the cluster alone at 1 mol/L, and the etchant together with its waters at 1 mol/L, each in the continuum.", "cluster": {"centre": "Si8", "centre's_charge": 0.04, "centre's_neighbours": [{"atoms": "Si8–H21", "group": "H, which leaves", "length_ang": 1.489, "bond_order": 0.96, "charge": -0.08}, {"atoms": "Si8–Si4", "group": "SiH(Si)(Si)", "length_ang": 2.376, "bond_order": 0.98, "charge": 0.05, "angle_from_the_leaving_atom": 114}, {"atoms": "Si8–Si7", "group": "SiH₂(Si)", "length_ang": 2.353, "bond_order": 0.99, "charge": 0.24, "angle_from_the_leaving_atom": 114}, {"atoms": "Si8–Si9", "group": "SiH₂(Si)", "length_ang": 2.353, "bond_order": 0.99, "charge": 0.24, "angle_from_the_leaving_atom": 114}], "highest_filled_eV": -8.945, "lowest_empty_eV": 0.28}, "etchant_with_its_waters": {"molecules": "HF + 3 H₂O", "highest_filled_eV": -11.694}}, "mechanism": "direct: no adduct of the new group was found to lie on the path", "lowest_path_found": [{"point": "the reactants' complex", "molecules": "Si₉H₁₄ + HF + 3 H₂O", "free_energy_at_25_C_kJ_per_mol": {"ωB97M-V": 27.9, "PBE0-D3(BJ)": 26.6, "r²SCAN-D4": 28.3, "LC-ωPBE-D3(BJ)": 26.3, "ωB97M-V in C-PCM": 35.8}, "energy_without_thermal_terms_by_ωB97M-V_kJ_per_mol": -20.9, "centre": "Si8", "centre's_charge": 0.04, "centre's_neighbours": [{"atoms": "Si8–H9", "group": "H, which leaves", "length_ang": 1.485, "bond_order": 0.96, "charge": -0.08}, {"atoms": "Si8–Si4", "group": "SiH(Si)(Si)", "length_ang": 2.375, "bond_order": 0.98, "charge": 0.04, "angle_from_the_leaving_atom": 114}, {"atoms": "Si8–Si7", "group": "SiH₂(Si)", "length_ang": 2.353, "bond_order": 0.99, "charge": 0.24, "angle_from_the_leaving_atom": 114}, {"atoms": "Si8–Si10", "group": "SiH₂(Si)", "length_ang": 2.354, "bond_order": 0.99, "charge": 0.24, "angle_from_the_leaving_atom": 114}], "imaginary_modes_counted_as_real_per_cm": ["21i"]}, {"point": "saddle 1", "what": "Between the two ends of its descents, Si8–F11 forms, Si8–H9 breaks, H32 moves from O13 to H9, H33 moves from O14 to O13 and H34 moves from F11 to O14.", "unstable_mode_per_cm": "958i", "that_mode_mostly_changes": ["H9–H32", "O13–H32"], "free_energy_at_25_C_kJ_per_mol": {"ωB97M-V": 122.2, "PBE0-D3(BJ)": 114.2, "r²SCAN-D4": 103.4, "LC-ωPBE-D3(BJ)": 129.2, "ωB97M-V in C-PCM": 130.4}, "energy_without_thermal_terms_by_ωB97M-V_kJ_per_mol": 83.1, "centre": "Si8", "centre's_charge": 0.56, "centre's_neighbours": [{"atoms": "Si8–H9", "group": "H, which leaves", "length_ang": 1.81, "bond_order": 0.37, "charge": -0.29}, {"atoms": "Si8–Si4", "group": "SiH(Si)(Si)", "length_ang": 2.372, "bond_order": 0.93, "charge": 0.01, "angle_from_the_leaving_atom": 85}, {"atoms": "Si8–Si7", "group": "SiH₂(Si)", "length_ang": 2.363, "bond_order": 0.93, "charge": 0.2, "angle_from_the_leaving_atom": 84}, {"atoms": "Si8–Si10", "group": "SiH₂(Si)", "length_ang": 2.422, "bond_order": 0.82, "charge": 0.11, "angle_from_the_leaving_atom": 175}, {"atoms": "Si8–F11", "group": "F", "length_ang": 1.692, "bond_order": 0.51, "charge": -0.59, "hydrogen_bonds_accepted": 1, "angle_from_the_leaving_atom": 82}], "other_changing_bonds": [{"atoms": "H9–H32", "length_ang": 1.078, "bond_order": 0.33}, {"atoms": "O13–H32", "length_ang": 1.158, "bond_order": 0.49}]}, {"point": "the products' complex", "molecules": "Si₉H₁₃F + H₂ + 3 H₂O", "free_energy_at_25_C_kJ_per_mol": {"ωB97M-V": -22.8, "PBE0-D3(BJ)": -8.1, "r²SCAN-D4": -18.2, "LC-ωPBE-D3(BJ)": -16.7, "ωB97M-V in C-PCM": -16.3}, "energy_without_thermal_terms_by_ωB97M-V_kJ_per_mol": -46.0, "centre": "Si8", "centre's_charge": 0.56, "centre's_neighbours": [{"atoms": "Si8–H9", "group": "H₂, which leaves", "length_ang": 3.644, "bond_order": 0, "charge": 0.01}, {"atoms": "Si8–Si4", "group": "SiH(Si)(Si)", "length_ang": 2.378, "bond_order": 0.94, "charge": 0.02}, {"atoms": "Si8–Si7", "group": "SiH₂(Si)", "length_ang": 2.352, "bond_order": 0.97, "charge": 0.2}, {"atoms": "Si8–Si10", "group": "SiH₂(Si)", "length_ang": 2.353, "bond_order": 0.96, "charge": 0.21}, {"atoms": "Si8–F11", "group": "F", "length_ang": 1.658, "bond_order": 0.59, "charge": -0.57, "hydrogen_bonds_accepted": 1}]}], "barrier": {"at_25_C_kJ_per_mol": {"ωB97M-V": 122.2, "PBE0-D3(BJ)": 114.2, "r²SCAN-D4": 103.4, "LC-ωPBE-D3(BJ)": 129.2, "ωB97M-V in C-PCM": 130.4}, "range_over_the_methods_kJ_per_mol": 27.0, "that_range_as_percent_of_ωB97M-V's_barrier": 22, "by_ωB97M-V_it_runs": "from the separate reactants to saddle 1", "its_parts_by_ωB97M-V_kJ_per_mol": {"energy_in_a_vacuum": 98.7, "the_continuum": -15.6, "zero_point_energy": -8.7, "thermal_enthalpy": 3.6, "minus_T_times_entropy": 44.2}, "the_same_rise_by_the_structures'_B3LYP-D4_kJ_per_mol": 135.2}, "rates": [{"celsius": 25, "barrier_by_ωB97M-V_kJ_per_mol": 122.2, "log10_of_the_rate_per_second_with_1_mol_per_L_of_etchant": {"ωB97M-V": -8.6, "PBE0-D3(BJ)": -7.2, "r²SCAN-D4": -5.3, "LC-ωPBE-D3(BJ)": -9.8, "ωB97M-V in C-PCM": -10.0}, "log10_of_the_dilute_rate_constant_from_the_separate_reactants_by_ωB97M-V_L_per_mol_s": -8.6}, {"celsius": 80, "barrier_by_ωB97M-V_kJ_per_mol": 131.2, "log10_of_the_rate_per_second_with_1_mol_per_L_of_etchant": {"ωB97M-V": -6.5, "PBE0-D3(BJ)": -5.4, "r²SCAN-D4": -3.8, "LC-ωPBE-D3(BJ)": -7.6, "ωB97M-V in C-PCM": -7.8}}], "net_reaction": {"about": "That bond's reaction with the neutral reagent, between separate molecules in the continuum with no explicit water, each at 1 mol/L but for water, which is pure. Against eight measured equilibria, ωB97M-V's net reactions are 28 kJ/mol (109%) too favourable for the four in which HF replaces a borate's OH, and 6 (47%) off on average for the rest. Against the NBS tables (Wagman et al., J. Phys. Chem. Ref. Data 11, Suppl. 2, 1982), ωB97M-V in SMD hydrates a lone HF 14 kJ/mol (43%) too weakly, and a water 4 kJ/mol (16%) too strongly, which by itself makes the side with HF too high.", "smiles": "F + [SiH2]1[SiH]2[SiH2][SiH]3[SiH2][SiH]1[SiH2][SiH]3[SiH2]2 >> F[Si]12[SiH2][SiH]3[SiH2][SiH]([SiH2][SiH]1[SiH2]3)[SiH2]2 + [H][H]", "free_energy_at_25_C_kJ_per_mol": {"ωB97M-V": -67.8, "PBE0-D3(BJ)": -58.8, "r²SCAN-D4": -73.8, "LC-ωPBE-D3(BJ)": -62.0, "CCSD(T)": -63.7, "ωB97M-V in C-PCM": -72.3}, "energy_without_thermal_terms_by_ωB97M-V_kJ_per_mol": -63.1}, "starts_in_the_search": 8493, "series": ["Si–H on cages cut from silicon, in which what changes is the site", "Si–H on the dimer of a nine-atom cage cut from Si(100) and capped with H with each etchant"], "structures_ang": {"the separate cluster": ["Si 0.179 0.973 -2.211", "Si -1.474 -0.580 -1.582", "Si -2.588 0.202 0.332", "Si -0.836 0.200 1.903", "Si 0.384 2.157 1.434", "Si 1.636 1.467 -0.430", "Si 2.528 -0.532 0.420", "Si 0.584 -1.581 1.232", "Si -0.446 -2.489 -0.679", "H 0.963 0.425 -3.353", "H -0.476 2.228 -2.677", "H -2.379 -0.870 -2.729", "H -3.673 -0.747 0.709", "H -3.185 1.555 0.165", "H -1.294 0.101 3.315", "H 1.299 2.521 2.551", "H -0.507 3.316 1.160", "H 2.668 2.452 -0.860", "H 3.221 -1.360 -0.605", "H 3.495 -0.233 1.513", "H 0.843 -2.577 2.307", "H 0.540 -3.127 -1.593", "H -1.480 -3.500 -0.323"], "the reactants' complex": ["Si 2.431 -2.250 -2.284", "Si 2.762 -2.510 0.031", "Si 0.774 -3.292 1.006", "Si -0.666 -1.475 0.602", "Si -1.321 -1.700 -1.645", "Si 0.581 -0.872 -2.748", "Si 0.824 1.169 -1.611", "Si 0.731 0.445 0.627", "H 0.301 1.487 1.594", "Si 2.889 -0.396 1.047", "F -1.379 3.585 2.913", "O -1.199 3.945 0.529", "O -2.987 1.333 2.488", "O -2.933 2.036 -0.171", "H 2.222 -3.588 -2.906", "H 3.652 -1.656 -2.897", "H 3.944 -3.379 0.293", "H 0.264 -4.550 0.397", "H 0.976 -3.524 2.463", "H -1.808 -1.394 1.555", "H -2.489 -0.826 -1.953", "H -1.673 -3.101 -2.001", "H 0.400 -0.722 -4.219", "H -0.298 2.079 -1.965", "H 2.105 1.864 -1.910", "H 3.950 0.476 0.474", "H 3.149 -0.553 2.506", "H -1.818 3.260 0.145", "H -1.288 3.778 1.913", "H -1.552 4.807 0.257", "H -2.394 2.052 2.787", "H -2.519 0.512 2.705", "H -2.643 1.322 -0.758", "H -2.985 1.638 0.733"], "saddle 1": ["Si -2.219 -3.072 1.303", "Si -2.973 -0.869 1.631", "Si -2.995 0.168 -0.473", "Si -0.686 0.243 -0.907", "Si -0.099 -1.898 -1.678", "Si -0.077 -3.110 0.331", "Si 1.262 -1.764 1.718", "Si 0.504 0.399 1.139", "H 1.983 0.414 0.094", "Si -1.359 0.487 2.684", "F 1.166 1.857 1.685", "O 2.061 1.385 -3.671", "O 2.942 1.924 -1.247", "O 1.723 3.952 -0.106", "H -3.191 -3.805 0.441", "H -2.161 -3.792 2.607", "H -4.311 -0.898 2.292", "H -3.751 -0.576 -1.518", "H -3.582 1.535 -0.374", "H -0.300 1.319 -1.865", "H 1.252 -1.914 -2.306", "H -1.067 -2.438 -2.674", "H 0.396 -4.519 0.187", "H 1.012 -2.106 3.149", "H 2.713 -1.976 1.456", "H -1.072 0.005 4.070", "H -2.001 1.831 2.843", "H 2.284 4.668 0.230", "H 2.391 1.986 -4.359", "H 1.094 1.471 -3.707", "H 2.596 1.754 -2.180", "H 2.458 1.129 -0.559", "H 2.533 2.784 -0.915", "H 1.475 3.426 0.679"], "the products' complex": ["Si 3.125 -1.100 1.368", "Si 2.532 1.174 1.454", "Si 0.922 1.515 3.132", "Si -0.869 0.230 2.306", "Si -0.317 -1.999 2.820", "Si 1.234 -2.479 1.120", "Si -0.013 -1.812 -0.762", "Si -0.614 0.350 -0.056", "H -3.830 -1.194 0.684", "Si 1.249 1.736 -0.436", "F -1.981 0.923 -0.799", "O -0.247 0.573 -4.093", "O -2.531 -0.822 -3.325", "O -1.271 2.850 -2.892", "H 3.842 -1.470 2.620", "H 4.054 -1.326 0.226", "H 3.746 2.024 1.603", "H 1.357 1.061 4.480", "H 0.570 2.959 3.208", "H -2.212 0.664 2.772", "H 0.242 -2.128 4.192", "H -1.497 -2.899 2.700", "H 1.641 -3.910 1.064", "H 0.760 -1.797 -2.030", "H -1.197 -2.698 -0.913", "H 0.875 3.175 -0.378", "H 1.911 1.452 -1.736", "H -1.912 3.287 -3.474", "H 0.545 0.300 -3.605", "H -0.520 1.428 -3.683", "H -1.810 2.432 -2.199", "H -2.770 -0.368 -2.503", "H -3.316 -1.752 0.742", "H -1.697 -0.379 -3.606"]}, "run_times": ["search by a learned potential (OrbMol-v2) plus a model of solvation (34 atoms): 948 s on 32 vCPUs (AMD EPYC).", "convergence of saddles, with the descents to their ends, by B3LYP-D4 in C-PCM water, in PySCF (34 atoms): 1,696 s on 16 vCPUs (AMD EPYC).", "relaxation of the lowest candidates by B3LYP-D4 in C-PCM water, in PySCF, 4 runs (23 to 34 atoms): 46 to 1,149 s each on 16 vCPUs (AMD EPYC, Intel Xeon).", "vibrations by B3LYP-D4 in C-PCM water, in PySCF, 8 runs (23 to 34 atoms): 396 to 1,003 s each on 32 vCPUs (AMD EPYC).", "search by a learned potential (OrbMol-v2) plus a model of solvation, 3 runs (11 to 23 atoms): 33 to 238 s each on 16 vCPUs (AMD EPYC).", "relaxation of the lowest candidates by B3LYP-D4 in C-PCM water, in PySCF, 3 runs (2 to 11 atoms): 12 to 117 s each on 4 vCPUs (AMD EPYC).", "vibrations by B3LYP-D4 in C-PCM water, in PySCF, 3 runs (2 to 11 atoms): 4 to 113 s each on 4 vCPUs (AMD EPYC).", "search by a learned potential (OrbMol-v2) plus a model of solvation, 2 runs (2 atoms): 11 to 13 s each on 4 vCPUs (AMD EPYC).", "def2-TZVPD single points in PySCF, in four functionals in SMD water, and in ωB97M-V also in C-PCM and a vacuum, 3 runs (34 atoms): 858 to 1,574 s each on 8 vCPUs (AMD EPYC, Intel Xeon).", "def2-TZVPD single points in PySCF, in four functionals in SMD water, and in ωB97M-V also in C-PCM and a vacuum, 5 runs (2 to 23 atoms): 5 to 655 s each on 4 vCPUs (AMD EPYC, Intel Xeon)."]}